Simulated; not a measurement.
{"formula": "Sc3ZrZn8", "space_group": "P3m1", "property": "a calculation that gave no result", "of": {"calculation": "magnetocrystalline anisotropy", "settings": {"functional": "r2SCAN", "self-consistent": false}}, "method": {"name": "magnetocrystalline anisotropy, for the crystal as relaxed in r²SCAN", "program": "dft"}, "notes": ["The remaining notes are on the crystal's structure and ground state.", "r²SCAN can give a metal moments that are too large, or that the real one lacks, and can choose the wrong order."], "structure": {"cell": {"a": 5.224, "c": 8.41}, "sites": [["Sc", "1a", 0, 0, 0], ["Sc", "1a", 0, 0, 0.3782], ["Sc", "1b", "1/3", "2/3", 0.5087], ["Zr", "1b", "1/3", "2/3", 0.8756], ["Zn", "1c", "2/3", "1/3", 0.4385], ["Zn", "1c", "2/3", "1/3", 0.9385], ["Zn", "3d", 0.4956, 0.5044, 0.1893], ["Zn", "3d", 0.8371, 0.1629, 0.6902]], "relaxed_in": "r²SCAN", "starting_structure": "a calculated one from the Alexandria database"}, "ground_state": {"method": "r²SCAN", "program": "dft", "energy_above_hull_meV_per_atom": 26, "magnetic_order": "ferromagnetic"}, "notes_on_the_results": {"notes": ["The anisotropy is not settled, since the spins' response to spin–orbit coupling could not be solved."]}, "run_times": {"this_calculation": ["r²SCAN single point with force-theorem magnetic anisotropy, stopped by an error (12 atoms, 240 k-points, spin-polarised): 47 s on 16 vCPUs (AMD EPYC)."]}}